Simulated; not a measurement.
{"formula": "Y5CuPb3", "space_group": "P6_3/mcm", "property": "Bader charges", "method": {"name": "r²SCAN, with Bader's analysis of the density", "program": "our DFT code", "known_error": "In our tests on over 100 crystals, our DFT code's and VASP's mean charges of an element differed by 0.01 e in the median, and by about 0.3 e at most, in perchlorates, where our DFT code's match a calculation with all the electrons."}, "notes": ["Sites are numbered by element in the order of the structure's list, and are given only where an element's atoms differ by 0.05 e or more.", "A Bader charge is not an oxidation state: in a salt it's usually smaller, and in an alloy it also counts how the atoms share the space.", "Our own script averages the atoms' charges, and gives any maximum of the density on a bond between two like atoms of a non-metal or metalloid to those atoms.", "Electrons between the atoms, as in an electride, count as an atom's unless the density has a maximum there.", "The values leave out spin–orbit coupling."], "values": {"mean_charges_e": {"Y": 1.51, "Cu": -1.33, "Pb": -2.08}, "charges_of_unlike_sites_e": {"Y1": 1.42, "Y2": 1.57}, "mean_basin_volumes_Å3": {"Y": 18.2, "Cu": 24.7, "Pb": 42.6}}, "structure": {"cell": {"a": 9.158, "c": 6.71}, "sites": [["Y", "4d", "1/3", "2/3", 0], ["Y", "6g", 0.2519, 0, 0.25], ["Cu", "2b", 0, 0, 0], ["Pb", "6g", 0.6102, 0, 0.25]], "relaxed_in": "r²SCAN", "starting_structure": "a calculated one from the Materials Project"}, "ground_state": {"method": "r²SCAN", "program": "our DFT code", "energy_above_hull_meV_per_atom": 22, "magnetic_order": "none"}, "run_times": {"this_property": ["Our DFT code, r²SCAN single point with Bader charges (18 atoms, 288 k-points): 18 s on 16 vCPUs (AMD EPYC)."]}}